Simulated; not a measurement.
{"formula": "KBa2Br5", "space_group": "Immm", "property": "band gap", "method": {"name": "HSE06, without phonons or spin–orbit coupling, but for the values that name the coupling", "program": "dft"}, "values": {"band_gap_eV": 4.68, "gap_type": "direct", "valence_top_at": "Γ", "conduction_bottom_at": "Γ", "least_direct_gap_eV": 4.68, "band_gap_with_spin_orbit_eV": 4.6}, "structure": {"cell": {"a": 4.698, "b": 7.975, "c": 16.346}, "sites": [["K", "2a", 0, 0, 0], ["Ba", "4j", 0.5, 0, 0.3125], ["Br", "2d", 0.5, 0, 0.5], ["Br", "8l", 0, 0.2705, 0.3534]], "relaxed_in": "r²SCAN+rVV10", "starting_structure": "a guess, made by putting other elements into a known structure and scaling its cell"}, "ground_state": {"method": "r²SCAN+rVV10", "program": "dft", "energy_above_hull_meV_per_atom": 112, "band_gap_eV": 4.04, "magnetic_order": "none"}, "notes_on_the_results": {"notes": ["The gap with spin–orbit coupling is HSE06's, less the 0.08 eV that the coupling takes from the gap in r²SCAN on this structure."], "on_the_method": {"known_error": "In our tests on ten ionic halides to which it gave 4 to 6 eV, HSE06 was 1.1 to 2.6 eV narrower than the measured band gap."}}, "run_times": {"this_property": ["HSE06 single point with band energies (8 atoms, 16 k-points, bands at 3 k-points): 11 s on 16 vCPUs (Intel Xeon).", "r²SCAN single point, 2 runs (8 atoms): 9 s (45 k-points) and 15 s (135 k-points) on 4 vCPUs (Intel Xeon).", "r²SCAN single point with band energies, 2 runs (8 atoms, 45 k-points): 11 s (bands at 12 k-points) and 18 s (bands at 59 k-points) on 4 vCPUs (Intel Xeon).", "r²SCAN+SOC single point with band energies (8 atoms, 45 k-points, with a search for the band edges over many further k-points): 11 s on 16 vCPUs (Intel Xeon).", "Together these used 9.4 vCPU-minutes.", "Of these, the runs added for a study of the band edges with spin–orbit coupling (methods run: r²SCAN, r²SCAN+SOC) used 6.5 vCPU-minutes.", "A calculation may also rest on runs that weren't added for it."]}}